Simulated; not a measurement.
{"formula": "CaPd3Al5", "space_group": "Cmcm", "property": "orbital make-up of the electronic states", "method": {"name": "r²SCAN, with Löwdin's projections of the states", "program": "our DFT code", "known_error": "In our tests on 61 crystals, our DFT code and VASP agreed within 0.05 eV on a centre and 1 point on a share nine times in ten, but another choice of orbitals often changes a share by 10 to 60% of itself, and typically moves a centre by 0.1 eV, or by 0.3 for an early metal's d and 0.7 for a metal's p."}, "notes": ["Our DFT code projects the states on free atoms' orbitals, made orthogonal by Löwdin's method, and our own script averages over energy, so counts and shares are approximate.", "A shell's centre is the mean energy of the middle 80% of its filled states, over all its element's atoms, and its marks are the means around their 10% and 90% points. Its count includes its share of the bonds, so a formally empty shell has one too.", "Energies are from the Fermi level, and states are counted down to −12 eV, or −17 for Al 3p. A shell may have gaps between its marks, so its centre is a mean and needn't be a level. Weight in a distant band can pull a mark far out, and the centre too.", "Densities of states are of both spins, and are converged to about 5%, except beside narrow peaks and in dips. Those at the Fermi level are averaged over about 0.1 eV, so beside a steep edge they take in its tail.", "The rest of the states lies in shells that aren't named, such as most elements' outer s, or in no orbital, as between the atoms. Most metals' empty p shells aren't projected on, so their neighbours' counts and shares take in part of that weight.", "The empty d shell of Ca is projected on for the shares, and not for the counts.", "The d shell of Ca is wide enough to take in part of the neighbours' states, so its weight at the Fermi level can be too high."], "values": {"filled_shells": {"Pd 4d": {"electrons_per_atom": 9.4, "centre_eV": -4.01, "lower_mark_eV": -5.6, "upper_mark_eV": -2.6}, "Al 3p": {"electrons_per_atom": 2.3, "centre_eV": -3.48, "lower_mark_eV": -7.4, "upper_mark_eV": -0.6}}, "states_at_the_fermi_level_per_eV_per_atom": 0.33, "mean_states_per_eV_per_atom_in_ranges_from_the_fermi_level": {"−1.5 to 0 eV": 0.41, "−0.3 to 0 eV": 0.34, "0 to 0.3 eV": 0.34, "0 to 1.5 eV": 0.3}, "shares_at_the_fermi_level_percent": {"Al 3p": 54, "Pd 4d": 15, "Ca 3d": 11, "the rest": 20}, "states_at_the_fermi_level_per_eV_per_atom_of_its_element": {"Ca 3d": 0.33, "Pd 4d": 0.15, "Al 3p": 0.32}}, "structure": {"cell": {"a": 4.071, "b": 12.836, "c": 12.62}, "sites": [["Ca", "4c", 0, 0.154, 0.25], ["Pd", "4c", 0, 0.8645, 0.25], ["Pd", "8f", 0, 0.3932, 0.5455], ["Al", "4a", 0, 0, 0], ["Al", "8f", 0, 0.2021, 0.5587], ["Al", "8f", 0, 0.4333, 0.148]], "relaxed_in": "r²SCAN", "starting_structure": "a calculated one from the Alexandria database"}, "ground_state": {"method": "r²SCAN", "program": "our DFT code", "energy_above_hull_meV_per_atom": 95, "magnetic_order": "none"}, "notes_on_the_results": {"notes": ["Within 1.5 eV of the Fermi level the density of states, per eV and atom and averaged over about 0.1 eV, is highest (0.44) at −0.90 eV. Within 1.5 eV of the Fermi level it is lowest (0.18) at the upper end of that range."]}, "run_times": {"this_property": ["Our DFT code, r²SCAN single point with density of states, 2 runs (18 atoms, 243 k-points, 1,734-point k-mesh for the density of states): 64 to 67 s each on 16 vCPUs (AMD EPYC).", "Of these, the runs added for the analysis of the shells (methods run: r²SCAN) used 18 vCPU-minutes.", "Of these, the runs added for the analysis of the Fermi level (methods run: r²SCAN) used 17 vCPU-minutes.", "A calculation may also rest on runs that weren't added for it."]}}